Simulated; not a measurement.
{"formula": "BaCa2Ag", "space_group": "P4/mmm", "property": "plasma frequency and Fermi velocity", "method": {"name": "r²SCAN", "program": "The DFT code and BoltzTraP2 26.3.1", "known_error": "In our tests on 28 metals, its plasma frequencies missed the measured ones by 13% in the median and were mostly too high, most of all in the magnets Fe and FeSn, at 1.7 and 2.6 times the measured."}, "notes": ["BoltzTraP2 interpolated the bands from 355 irreducible k-points. The sums over the Fermi surface are at 300 K, without spin–orbit coupling. The plasma frequency is Drude's, unscreened. All electrons are taken to have one mean free path λ, which isn't calculated. Correlations that make electrons heavier are left out.", "These are the figures of the magnetic order that is given, and can change much with that order."], "structure": {"cell": {"a": 3.839, "c": 10.29}, "sites": [["Ba", "1a", 0, 0, 0], ["Ca", "2h", 0.5, 0.5, 0.3309], ["Ag", "1b", 0, 0, 0.5]], "relaxed_in": "r²SCAN", "starting_structure": "a calculated one from the Alexandria database"}, "values": {"plasma_frequency_eV": 2.79, "rms_fermi_velocity_1e5_m_per_s": 4.97, "resistivity_times_mean_free_path_1e-16_ohm_m2": 37.7, "lowest_plasma_frequency_eV": 0.81, "highest_plasma_frequency_eV": 3.37, "resistivity_times_mean_free_path_along_best_axis_1e-16_ohm_m2": 26.8, "resistivity_times_mean_free_path_along_worst_axis_1e-16_ohm_m2": 205}, "ground_state": {"method": "r²SCAN", "program": "dft", "energy_above_hull_meV_per_atom": null, "magnetic_order": "antiferromagnetic", "kind_of_order_is_decided_in_this_method": false}, "notes_on_the_results": {"notes": ["The plasma frequency is 3.37 eV in the ab plane and 0.81 along c, with a root mean square of 2.79. On their own k-mesh, these sums have 0.46 states per eV and atom at the Fermi level.", "The resistivity times λ is 26.8 × 10⁻¹⁶ Ω m² in the ab plane and 205 along c, with a harmonic mean of 37.7.", "The remaining notes are on the crystal's structure and ground state.", "The magnetic order is undecided, since the lowest states are too close to rank with confidence. The spin density's absolute value adds up to 1.29 μB per formula unit, and the moments within atomic spheres, without their signs, to 0.05. Before it's relaxed, this state lies 13.8 meV per atom below the one without spin. Another pattern of the spins is too close in energy to rank, so the pattern is in doubt, and with it the bands near the Fermi level. DFT often gives a metal weak moments that the real one lacks, so this one's may not be real.", "The energy above the hull has no value, since the competing phases weren't searched for spins that no one atom holds, which could lower them too. Another structure of this formula, one from Alexandria in space group Cmcm, lies 30 meV per atom below the crystal's state without spin."]}, "run_times": {"this_property": ["r²SCAN single point with band energies, 5 runs (4 atoms, 1,440 k-points, spin-polarised): from 2.0 min (bands at 140 k-points) to 5.0 min (bands at 355 k-points) on 4 vCPUs (Intel Xeon), summing to 16 min.", "BoltzTraP2, band interpolation and Boltzmann transport, 3 runs (4 atoms, 10 bands): from 6 s (60 irreducible k-points) to 9 s (140 irreducible k-points) on 4 vCPUs, summing to 23 s.", "Together these used 64 vCPU-minutes."]}}